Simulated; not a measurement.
{"formula": "CePuO4", "space_group": "R-3m", "property": "magnetic ground state among collinear orders", "method": {"name": "r²SCAN+U (U = 1 eV on Ce and 1 eV on Pu)", "program": "dft", "known_error": "Our tests don't give its error for the magnetic order of a compound of Np or Pu, and it can choose the wrong order, or give one to a crystal that really has none."}, "notes": ["The moments are spins alone, and a site's is that within a sphere whose radius is about 0.4 of its atom's shortest bond.", "The values with spin–orbit coupling rest on a further run, with no atom moved and the spins started along c. All the others leave it out. A small change in an actinide's spin doesn't show that the coupling matters little.", "The moments on plutonium are the spins alone, without the orbital moment, which opposes the spin and is usually as large or larger. The real moments on plutonium, and their order, may be quite different, or they may vanish.", "In our tests on UO₂, CeO₂ and CeF₃, the gap in r²SCAN+U was about 1 to 3 eV too narrow (against the measured gaps in Chen and Kaltsoyannis, J. Phys. Chem. C 126, 11426, 2022; Lukens et al., Chemical Science, 2023; and Itoh et al., Journal of Luminescence, 2009).", "With spin–orbit coupling a gap in r²SCAN+U is usually too narrow, so it needn't be nearer the real one than the gap without."], "caution": "Some of these results are doubtful; see the notes after them.", "values": {"magnetic_order": "ferromagnetic", "kind_of_order_is_decided_in_this_method": false, "net_moment_μB_per_formula_unit": 4.0, "magnetisation_T": 0.58, "site_moments_μB": {"Ce": 0.04, "Pu": 3.64}, "with_spin_orbit": {"sizes_of_spin_moments_μB": {"Pu": 3.48}, "net_spin_moment_μB_per_formula_unit": 3.85}, "without_it_on_the_same_k_points": {"sizes_of_spin_moments_μB": {"Pu": 3.64}, "net_spin_moment_μB_per_formula_unit": 4.0}, "list_of_orders": [{"order": "parallel spins", "energy_meV_per_magnetic_atom": 0}, {"order": "spins opposed in none of the Pu–Pu pairs at 3.83 Å, none at 6.63 Å and all at 6.67 Å", "energy_meV_per_magnetic_atom": 0.1}, {"order": "spins opposed in 1/3 of the Pu–Pu pairs at 3.83 Å, 2/3 at 6.63 Å and 1/6 at 6.67 Å", "energy_meV_per_magnetic_atom": 4.7}, {"order": "spins opposed in 2/3 of the Pu–Pu pairs at 3.83 Å, 2/3 at 6.63 Å and 2/3 at 6.67 Å", "energy_meV_per_magnetic_atom": 8.7}]}, "structure": {"cell": {"a": 3.827, "c": 18.869}, "sites": [["Ce", "3a", 0, 0, 0], ["Pu", "3b", 0, 0, 0.5], ["O", "6c", 0, 0, 0.1266], ["O", "6c", 0, 0, 0.3752]], "relaxed_in": "r²SCAN+U (U = 1 eV on Ce and 1 eV on Pu)", "starting_structure": "a calculated one from the Alexandria database"}, "ground_state": {"method": "r²SCAN+U", "program": "dft", "energy_above_hull_meV_per_atom": 0}, "notes_on_the_results": {"notes": ["By their coarse meshes of k-points, the list's energies can be several meV off.", "The magnetic order is undecided, since the lowest states are too close to rank with confidence. One of them has opposed spins and no net moment, and the values are for another.", "This is the lowest state found from seven collinear starts. The list's distances and energies, per Pu, are from rougher runs with fewer k-points, on the structure relaxed from parallel spins. With the full k-points, and relaxed only where that promised a gain, the best other state lies 0.1 meV per Pu higher. The gap depends on the order: in r²SCAN+U and on the same k-points, another state, with opposed spins and no net moment, has a gap that is 0.14 eV wider. The list leaves out further states, from +8.8 up.", "The electrons with a U may settle in several states, and this is the lowest that a search found in this cell."]}}